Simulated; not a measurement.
{"formula": "Cs2SnICl3", "space_group": "I4mm", "property": "orbital make-up of the electronic states", "method": {"name": "r²SCAN+rVV10, with Löwdin's projections of the states", "program": "our DFT code", "known_error": "In our tests on 61 crystals, our DFT code and VASP agreed within 0.05 eV on a centre and 1 point on a share nine times in ten, but another choice of orbitals often changes a share by 10 to 60% of itself, and typically moves a centre by 0.1 eV, or by 0.3 for an early metal's d and 0.7 for a metal's p."}, "notes": ["Our DFT code projects the states on free atoms' orbitals, made orthogonal by Löwdin's method, and our own script averages over energy, so counts and shares are approximate.", "A shell's centre is the mean energy of the middle 80% of its filled states, over all its element's atoms, and its marks are the means around their 10% and 90% points. Its count includes its share of the bonds, so a formally empty shell has one too.", "Energies are from the valence-band top, and states are counted down to −17 eV. A shell may have gaps between its marks, so its centre is a mean and needn't be a level. Weight in a distant band can pull a mark far out, and the centre too.", "The shares of the highest filled and the lowest empty state are means over any states that are degenerate with them. Those within 0.3 eV can differ, since a flatter band nearby can outweigh that state.", "The rest of the states lies in shells that aren't named, such as most elements' outer s, or in no orbital, as between the atoms. Most metals' empty p shells aren't projected on, so their neighbours' counts and shares take in part of that weight.", "The empty d shell of Cs isn't projected on, so the other atoms' shares take in part of that weight.", "These states are calculated without spin–orbit coupling, which would split Cs 5p, I 5p and Sn 5p.", "The remaining notes are on the crystal's structure and ground state.", "The gap of a halide in r²SCAN+rVV10 is typically 25 to 35% too narrow, by our tests.", "With spin–orbit coupling a gap in r²SCAN+rVV10 is usually too narrow, so it needn't be nearer the real one than the gap without."], "structure": {"cell": {"a": 5.536, "c": 18.165}, "sites": [["Cs", "2a", 0, 0, 0], ["Cs", "2a", 0, 0, 0.2682], ["Sn", "2a", 0, 0, 0.6188], ["I", "2a", 0, 0, 0.7988], ["Cl", "2a", 0, 0, 0.4703], ["Cl", "4b", 0, 0.5, 0.1243]], "relaxed_in": "r²SCAN+rVV10", "starting_structure": "a calculated one from the Open Quantum Materials Database"}, "values": {"filled_shells": {"Cs 5p": {"electrons_per_atom": 6.0, "centre_eV": -8.67, "lower_mark_eV": -8.8, "upper_mark_eV": -8.6}, "Sn 5s": {"electrons_per_atom": 1.9, "centre_eV": -5.63, "lower_mark_eV": -9.3, "upper_mark_eV": -0.9}, "Sn 5p": {"electrons_per_atom": 1.5, "centre_eV": null, "lower_mark_eV": null, "upper_mark_eV": -2.6}, "I 5p": {"electrons_per_atom": 5.6, "centre_eV": -2.18, "lower_mark_eV": -3.1, "upper_mark_eV": -1.6}, "Cl 3p": {"electrons_per_atom": 5.6, "centre_eV": -3.71, "lower_mark_eV": -5.5, "upper_mark_eV": -2.8}}, "shares_within_0.3_eV_of_the_valence_band_top_percent": {"Cl 3p": 43, "Sn 5s": 38, "I 5p": 11, "Sn 5p": 5, "the rest": 3}, "shares_within_0.3_eV_of_the_conduction_band_bottom_percent": {"Sn 5p": 79, "Cl 3p": 4, "I 5p": 1, "Sn 5s": 1, "the rest": 16}, "shares_of_the_highest_filled_state_percent": {"Cl 3p": 47, "Sn 5s": 41, "I 5p": 9, "the rest": 2}, "shares_of_the_lowest_empty_state_percent": {"Sn 5p": 80, "Cl 3p": 2, "I 5p": 1, "the rest": 18}}, "ground_state": {"method": "r²SCAN+rVV10", "program": "our DFT code", "energy_above_hull_meV_per_atom": 22, "magnetic_order": "none"}, "notes_on_the_results": {"notes": ["Part of Sn 5p lies far down, among the s bands, which pull its lower mark down to −16.1 eV, and can pull its centre too, which comes out at −6.19 eV, so neither is given as a value.", "The highest energy at which Cs 5p holds most of the states is −8.58 eV, and the next band begins 0.10 eV above that."]}, "run_times": {"this_property": ["Our DFT code, r²SCAN+rVV10 single point with density of states (7 atoms, 5×5×5 k-mesh, 11×11×11 k-mesh for the density of states): 26 s on 16 vCPUs (Intel Xeon)."]}}